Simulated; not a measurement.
{"formula": "LuBi3O6", "space_group": "R-3", "property": "surface energy and band edges", "of": {"face": "(1 4 -5 0)", "termination": "2 Bi (out of Bi2O2), with O at 0.43 Å, 2 O at 0.57 Å, O at 0.72 Å, Bi2O2 at 1.97 Å, Lu2Bi2 at 2.11 Å, 2 O (out of Bi2O2) at 2.24 Å and O at 2.39 Å beneath it as cut"}, "method": {"name": "r²SCAN on a slab", "program": "dft"}, "notes": ["The cut isn't flat, but goes round some atoms.", "The slab is bare and stoichiometric. A learned potential (PET-OMat) chose its cut and starting positions, from which r²SCAN relaxed it, with its middle held.", "The values leave out spin–orbit coupling.", "The remaining notes are on the crystal's structure and ground state.", "With spin–orbit coupling a gap in r²SCAN is usually too narrow, so it needn't be nearer the real one than the gap without."], "caution": "Some of these results are doubtful; see the notes after them.", "values": {"surface_energy_J_per_m2": null, "ionisation_energy_eV": null, "electron_affinity_eV": null}, "structure": {"cell": {"a": 10.336, "c": 10.951}, "sites": [["Lu", "3a", 0, 0, 0], ["Lu", "3b", 0, 0, 0.5], ["Bi", "18f", 0.0494, 0.257, 0.2058], ["O", "18f", 0.021, 0.1737, 0.869], ["O", "18f", 0.0526, 0.202, 0.3921]], "relaxed_in": "r²SCAN", "starting_structure": "a calculated one from the Materials Project", "slab": {"atoms": 180, "thickness_A": 17.6, "surface_cell": {"a": 10.95, "b": 16.21, "gamma": 77.0}}}, "ground_state": {"method": "r²SCAN", "program": "dft", "energy_above_hull_meV_per_atom": 67, "magnetic_order": "none"}, "notes_on_the_results": {"notes": ["More than 3.5 Å below the face, neighbouring atoms move 0.6 Å against each other as the slab relaxes, so it may no longer be a piece of this crystal. So its figures are unreliable, and none is given as a value.", "The cut breaks 6.9 Bi–O (2.40 Å) bonds per nm², besides 13.9 Bi–O (2.71 to 2.88 Å) contacts, for the two new faces together.", "The remaining notes are on the crystal's structure and ground state.", "Without spin–orbit coupling, a wide gap in r²SCAN of an oxide of Bi is typically within about 10% of the measured edge of absorption."], "on_the_method": {"known_error": "None applies, since it gives no value."}}, "run_times": {"this_property": ["The learned potential PET-OMat, first guess at the structure, which DFT may not use (20 atoms): 9 s on 4 vCPUs (AMD EPYC).", "The learned potential PET-OMat, screening and relaxations of candidate slabs, 4 runs (at most 128 atoms): from 3.4 min (1 face) to 9.3 min (14 faces) on 16 vCPUs (AMD EPYC), summing to 20 min.", "r²SCAN relaxation in a fixed cell, 5 runs (cell with vacuum): from 53 s (60 atoms, 6 k-points, 11 steps) to 5.2 min (160 atoms, 3 k-points, 16 steps) on 16 vCPUs (AMD EPYC), summing to 12 min.", "r²SCAN single point, 12 runs: from 11 s (20 atoms, 52 k-points) to 3.7 min (60 atoms, 64 k-points, cell with vacuum) on 16 vCPUs (AMD EPYC), summing to 17 min.", "r²SCAN single point, 3 runs (20 atoms): from 15 s to 19 s (both of those: 36 k-points) on 4 vCPUs (AMD EPYC), summing to 52 s.", "r²SCAN single point with band energies, 2 runs (cell with vacuum): 3.2 min (160 atoms, 3 k-points, bands at 11 k-points) and 6.0 min (180 atoms, 4 k-points, bands at 14 k-points) on 16 vCPUs (AMD EPYC).", "r²SCAN single point with band energies, 2 runs (20 atoms, bands at 1 k-point): 10 s (54 k-points) and 10 s (3×3×3 k-mesh) on 4 vCPUs.", "HSE06 single point with band energies (20 atoms, 54 k-points, bands at 1 k-point): 31 s on 16 vCPUs (AMD EPYC).", "HSE06 single point (100 atoms, 2 k-points, cell with vacuum): 3.3 min on 16 vCPUs (AMD EPYC).", "Together these used 17 vCPU-hours.", "These runs were for 5 cuts of its faces together."]}}